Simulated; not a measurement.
{"subject": "Diffusion of one Ni adatom on monolayer 1T-PtS₂", "series": ["Adatoms on monolayer 1T-PtS₂, in which the adatom changes", "Ni adatoms on free-standing monolayers, in which the monolayer changes"], "substrate": "The cell has Pt₁₆S₃₂ and one adatom, in 14.09 × 14.09 Å at 60°, and is 18.0 Å high. The sheet is free-standing, with no atom held, and its unstrained r²SCAN+rVV10 lattice constant is 3.523 Å. The clean slab was relaxed in each semilocal method, also from one random shake, which found nothing lower by over 0.02 eV.", "method": {"r²SCAN+rVV10": "Plane-wave PAW in the DFT code, with a cutoff of 570 eV (the middle of a smooth one), 2 × 2 k-points centred on Γ, Gaussian smearing of 0.01 eV extrapolated to zero, and a dipole correction. Spin is collinear, with a free moment. Each site and saddle is converged to 0.03 eV/Å on DFT's own forces, and each saddle's DFT curvature along its path is negative or nearly zero, unless a doubt says otherwise. Forces had an SCF tolerance of 1e-6 eV an atom, which is looser than the default. Each energy had the default, and the program's search for lower electronic states.", "rev-vdW-DF2": "Converged in the same way at its own lattice constant (+0.8%), with a cutoff of 420 eV. Its points began at r²SCAN+rVV10's, and it had no search of its own for other sites or paths.", "PBEsol": "Converged in the same way at its own lattice constant (+0.3%), with a cutoff of 420 eV. Its points began at r²SCAN+rVV10's, and it had no search of its own for other sites or paths.", "HSE06+D3(BJ)": "Single points on r²SCAN+rVV10's structures, at 420 eV, with the search for lower electronic states. D3 has its published weights, under which its coefficients can jump along a path, so the barriers are HSE06's without it. Only each route's highest saddle was repeated.", "search": "The learned potential PET-OMat-S v1.0.0 and then PET-OMAD-S v1.0.0, corrected to this case's 23 r²SCAN+rVV10 points, proposed the structures. From 8 unlike places it found 2 sites and traced 2 paths between sites. Exchange with the surface's atoms isn't covered. Every energy here is DFT's, but which sites a saddle joins, and the stability of each point in other directions, rest on that corrected potential.", "left_out": "The energies have no zero-point or thermal part, and no spin–orbit coupling. The cell is neutral, and the surface has no defects but those named."}, "known_errors": ["Against 87 measured barriers on flat faces, mostly of metals, r²SCAN+rVV10's median error is 26% (0.08 eV), more often too high than too low, which misses our mark of 20%. Between cases that share an adatom or a substrate and differ by over 0.1 eV, it has the right order in 169 of 186 pairs, with a mean error of 47% of the mean difference. The measurements have errors too, and those of different laboratories sometimes differ severalfold. Only 9 of them aren't on metals (Ge(001), Si(001), TiO2(110), graphene), and there the median error is 31% (0.09 eV), or 26% in PBEsol.", "Against 26 measured adsorption energies of metal atoms, nearly all on metals, r²SCAN+rVV10's median error is 26% (0.53 eV; always guessing the measured median gives 15%), and it binds too strongly in 21. That misses our mark of 10%.", "A harder search from other starts, begun on another potential, was made for 10 random cases of this sort. It changed 1 of 8 barriers by over 0.03 eV (+0.03 eV), and 1 more had a value in only one of the searches. Rearranged structures are only met by chance, and it met one over 0.1 eV below the usual search's lowest in none of those cases. In one its lowest site was 0.4 eV (15%) higher.", "In 5 random cases on sheets, a wider cell changed barriers by a mean of 0.01 eV (2% of their mean size) and at most 0.02 eV, and adsorption energies by a mean of 0.03 eV (1% of their mean size) and at most 0.08 eV. In 1 case the larger cell gave no barrier."], "meanings": "An adsorption energy is from the clean slab and the free atom, and is negative where the atom binds. A barrier for hopping is the highest saddle on the lowest route that was found from the adatom's lowest site to a copy of it, less that site's energy. A structure counts as rearranged, and not as a site, if an atom of the slab has left its place, or if the adatom lies over 2 Å below where it would touch the slab from above (by covalent radii).", "doubts": ["Some of these results are doubtful; see the notes after them."], "energies_eV": {"barrier for hopping, in the easiest direction": {"r²SCAN+rVV10": 0.307, "rev-vdW-DF2": 0.296, "PBEsol": 0.346, "HSE06": 0.182}, "adsorption energy": {"r²SCAN+rVV10": -2.923, "rev-vdW-DF2": -3.171, "PBEsol": -3.72, "HSE06+D3(BJ)": -1.913}}, "agreement_between_methods": ["The barrier for hopping spans 0.164 eV among these 4 methods, or 58% of their mean size.", "The adsorption energy spans 1.807 eV among these 4 methods, or 62% of their mean size.", "They agree on the sign of each energy that more than one of them gives."], "rates_per_second": {"about": "At 25, 100, 250 and 400 °C, for crossing one copy of that saddle from the site that its barrier counts from, by transition-state theory with no tunnelling or recrossing. Every method takes r²SCAN+rVV10's prefactors, which treat the adatom alone, on a held slab, as a quantum harmonic oscillator. The prefactors haven't been checked against measurements, and an error of 0.1 eV in a barrier changes a rate 49-fold at 25 °C and 5.6-fold at 400 °C.", "hopping, in the easiest direction": {"prefactor": "3.3e12, 3.2e12, 3.2e12, 3.2e12 (from vibrations of 4.2, 4.2 and 7.0 THz at the site, and 5.5 and 7.0 THz across the saddle)", "r²SCAN+rVV10": "2.1e7, 2.3e8, 3.6e9, 1.6e10", "rev-vdW-DF2": "3.2e7, 3.3e8, 4.6e9, 2.0e10", "PBEsol": "4.6e6, 6.9e7, 1.5e9, 8.3e9", "HSE06": "2.7e9, 1.1e10, 5.7e10, 1.4e11", "fastest_over_slowest": "5.9e2, 1.6e2, 38, 17"}}, "routes_in_r²SCAN+rVV10": {"barrier for hopping, in the easiest direction": "Routes of this height span the whole plane. On the corrected potential one of them has 2 moves, of 2.1 and 2.1 Å, and advances by (1.8, 3.0) Å."}, "sites_and_saddles_in_r²SCAN+rVV10": {"lowest site": {"place": "the site above Pt", "nearest_neighbours_A": "3 S at 2.17, 1 Pt at 2.54", "height_over_the_clean_slab's_outermost_atom_A": 0.99, "most_displaced_atom_of_the_slab": "Pt, by 0.30 Å", "adatom's_Bader_charge_e": 0.47, "adatom's_Hirshfeld_moment_muB": 0.0, "highest_filled_and_lowest_empty_level_at_the_sampled_k_points_from_the_vacuum_eV": {"r²SCAN+rVV10": [-5.54, -4.71], "HSE06+D3(BJ)": [-5.82, -4.47]}, "atoms_around_the_adatom_A": "Ni 0.00 0.00 0.00; S 1.66 0.96 -1.03; S -1.66 0.96 -1.03; S 0.00 -1.91 -1.03; Pt 0.00 0.00 -2.54; Pt -1.75 3.06 -2.23; Pt 1.75 3.06 -2.23; Pt 3.52 -0.02 -2.23; Pt 1.77 -3.04 -2.23; Pt -3.52 -0.02 -2.23; Pt -1.77 -3.04 -2.23; S 0.00 2.13 -3.59; S 1.85 -1.07 -3.59; S -1.85 -1.07 -3.59; S 0.00 4.07 -0.99; S 3.53 -2.04 -0.99; S -3.53 -2.04 -0.99"}, "saddle of the hop": {"energy_over_the_lowest_site_eV": 0.307, "place": "0.6 Å from the site above a chalcogen of the lower plane", "nearest_neighbours_A": "2 S at 2.07, 1 Pt at 2.71", "height_over_the_clean_slab's_outermost_atom_A": 1.03, "most_displaced_atom_of_the_slab": "S, by 0.10 Å", "adatom's_Bader_charge_e": 0.46, "adatom's_Hirshfeld_moment_muB": 0.0, "highest_filled_and_lowest_empty_level_at_the_sampled_k_points_from_the_vacuum_eV": {"r²SCAN+rVV10": [-5.57, -4.88], "HSE06+D3(BJ)": [-5.12, -4.69]}, "adatom's_rough_share_of_the_motion_along_the_path": 0.87, "atoms_around_the_adatom_A": "Ni 0.00 0.00 0.00; S 1.79 -0.35 -0.98; S -1.79 -0.35 -0.98; Pt 0.00 -1.46 -2.29; S 0.00 2.53 -1.02; Pt 1.77 1.61 -2.31; Pt -1.77 1.61 -2.31; S 0.00 0.57 -3.55; S 0.00 -3.48 -1.04"}, "other site 1": {"energy_over_the_lowest_site_eV": 0.185, "place": "the site above a chalcogen of the lower plane", "nearest_neighbours_A": "3 S at 2.13, 3 Pt at 2.72", "height_over_the_clean_slab's_outermost_atom_A": 0.56, "most_displaced_atom_of_the_slab": "S, by 0.15 Å", "adatom's_Bader_charge_e": 0.52, "adatom's_Hirshfeld_moment_muB": 0.0, "highest_filled_and_lowest_empty_level_at_the_sampled_k_points_from_the_vacuum_eV": {"r²SCAN+rVV10": [-5.66, -4.93]}, "atoms_around_the_adatom_A": "Ni 0.00 0.00 0.00; S 1.81 -1.04 -0.42; S -1.81 -1.04 -0.42; S 0.00 2.09 -0.42; Pt 0.00 -2.06 -1.77; Pt 1.79 1.03 -1.77; Pt -1.79 1.03 -1.77; S 0.00 0.00 -2.98; S 0.00 -4.10 -0.55; S 3.55 2.05 -0.55; S -3.55 2.05 -0.56"}}, "clean_surface": {"band_edges_on_a_Γ_centred_3x3_mesh_from_the_vacuum_eV": {"r²SCAN+rVV10": [-6.68, -4.6], "HSE06+D3(BJ)": [-7.04, -4.33]}, "the_same_at_the_k_points_of_the_adatom's_runs,_which_can_miss_the_edges": {"r²SCAN+rVV10": [-6.68, -4.6], "HSE06+D3(BJ)": [-7.08, -4.33]}}, "free_atom": {"moment_muB": {"r²SCAN+rVV10": 2.0, "rev-vdW-DF2": 2.0, "PBEsol": 2.0, "HSE06+D3(BJ)": 2.0}}, "notes_on_the_results": {"doubts": ["For the free atom, the program warned in rev-vdW-DF2 of unfinished search."]}, "run_times": ["r²SCAN+rVV10 scan of a sheet's lattice constant in the DFT code (3 atoms): 19 s on 8 vCPUs (AMD EPYC).", "r²SCAN+rVV10 relaxation of a clean slab (48 atoms): 124 s on 16 vCPUs (AMD EPYC).", "search for sites and paths on the learned potential PET-OMat-S v1.0.0 (49 atoms): 79 s on 8 vCPUs (AMD EPYC).", "r²SCAN+rVV10 single points that steer the search in the DFT code, 4 runs (49 atoms): 17 to 19 s each on one H100.", "search for sites and paths on the learned potential PET-OMAD-S v1.0.0, corrected to the DFT points so far, 5 runs (49 atoms): 53 to 168 s each on 8 vCPUs (AMD EPYC, Intel Xeon).", "r²SCAN+rVV10 points that settle a minimum, and its search for lower states, in the DFT code, 4 runs (49 atoms): 38 to 49 s each on one H100.", "r²SCAN+rVV10 points that settle a saddle, and its search for lower states, in the DFT code (49 atoms): 72 s on one H100.", "r²SCAN+rVV10 single point of a clean slab, with the search for lower states, in the DFT code (48 atoms): 245 s on 16 vCPUs (AMD EPYC 9755).", "r²SCAN+rVV10 states of a free atom in the DFT code (1 atoms): 123 s on 8 vCPUs (AMD EPYC).", "r²SCAN+rVV10 single point of a clean slab, for its band edges, in the DFT code (48 atoms): 8 s on one H100.", "r²SCAN+rVV10 single points for the adatom's vibrations in the DFT code, 2 runs (49 atoms): 17 to 24 s each on one H100.", "rev-vdW-DF2 scan of a sheet's lattice constant in the DFT code (3 atoms): 51 s on 8 vCPUs (Intel Xeon).", "rev-vdW-DF2 relaxation of a clean slab, 2 runs (48 atoms): 15 to 245 s each on 16 vCPUs (Intel Xeon).", "rev-vdW-DF2 single point of a clean slab, with the search for lower states, in the DFT code (48 atoms): 75 s on 16 vCPUs (AMD EPYC 9755).", "rev-vdW-DF2 states of a free atom in the DFT code (1 atoms): 288 s on 8 vCPUs (AMD EPYC).", "rev-vdW-DF2 points that settle a minimum, and its search for lower states, in the DFT code, 2 runs (49 atoms): 23 to 39 s each on one H100.", "rev-vdW-DF2 points that settle a saddle, and its search for lower states, in the DFT code (49 atoms): 42 s on one H100.", "PBEsol scan of a sheet's lattice constant in the DFT code (3 atoms): 34 s on 8 vCPUs (Intel Xeon).", "PBEsol relaxation of a clean slab, 2 runs (48 atoms): 13 to 53 s each on 16 vCPUs (AMD EPYC, Intel Xeon).", "PBEsol single point of a clean slab, with the search for lower states, in the DFT code (48 atoms): 61 s on 16 vCPUs (AMD EPYC 9755).", "PBEsol states of a free atom in the DFT code (1 atoms): 58 s on 8 vCPUs (AMD EPYC).", "PBEsol points that settle a minimum, and its search for lower states, in the DFT code, 2 runs (49 atoms): 26 to 34 s each on one H100.", "PBEsol points that settle a saddle, and its search for lower states, in the DFT code (49 atoms): 30 s on one H100.", "HSE06+D3(BJ) single point of a clean slab, with the search for lower states, in the DFT code (48 atoms): 33 s on one H100.", "HSE06+D3(BJ) states of a free atom in the DFT code (1 atoms): 130 s on 8 vCPUs (AMD EPYC).", "HSE06+D3(BJ) single point of a clean slab, for its band edges, in the DFT code (48 atoms): 9 s on one H100.", "HSE06+D3(BJ) single points, with the search for lower states, in the DFT code (49 atoms): 78 s on one H100."]}